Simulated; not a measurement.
{"formula": "CaY2GaO", "space_group": "P4/mmm", "property": "optical response and colour of a metal", "method": {"name": "r²SCAN", "program": "dft", "known_error": "In our tests on 21 metals, its reflectance near 633 nm missed the measured one by 4 percentage points in the median, but by 19 to 28 in copper, TiN and AuAl₂, and in an earlier test by 38 in VN."}, "notes": ["The spectrum is that of independent particles, without local fields or spin–orbit coupling. The free electrons' damping isn't calculated, but taken as 0.1 eV. The transitions between bands are smeared by 0.1 eV, and their lifetimes, which would smooth peaks and dips, are left out.", "A reflectance is a flat surface's at normal incidence, and the colour is that of its mirror reflection in daylight. They and ε are means over polarisations. The film is free-standing and has that mean ε, and the sunlight is AM1.5G. The sphere is far smaller than the wavelength, and a value for a range is a mean over photon energy.", "The lowest plasmon is taken as the first energy at which ε₁ rises through zero with an ε₂ under 2, or under 5 if that zero is sharp. The strongest peak of energy loss can lie far higher."], "values": {"unscreened_plasma_energy_of_free_electrons_eV": 3.11, "least_unscreened_plasma_energy_over_polarisations_eV": 2.5, "polarisation_of_plasmon_and_onset": "across c", "lowest_plasmon_eV": 0.71, "interband_onset_eV": null, "width_of_clear_window_above_plasmon_eV": 0.12, "reflectance_percent": {"450 nm": 49, "550 nm": 55, "633 nm": 55, "650 nm": 55}, "permittivity_at_633_nm": {"ε1": 0.07, "ε2": 22}, "interband_ε2": {"0.5 eV": 1.3, "0.75 eV": 0.8, "1 eV": 8.4, "1.25 eV": 24, "1.5 eV": 25, "2 eV": 21, "3 eV": 9.4, "5 eV": 7.2}, "colour_CIELAB": {"L*": 79, "a*": -3, "b*": 4, "C*": 5}, "sunlight_absorbed_by_an_opaque_piece_percent": 49, "daylight_through_a_10_nm_film_percent": 24, "width_of_hyperbolic_range_eV": 0.08, "absorption_of_a_small_sphere_in_water_um2_per_um3": {"400 to 700 nm": 20, "700 to 1350 nm": 3.4}, "mean_interband_ε2_from_800_to_2500_nm": 12}, "structure": {"cell": {"a": 4.711, "c": 4.671}, "sites": [["Ca", "1a", 0, 0, 0], ["Y", "2e", 0, 0.5, 0.5], ["Ga", "1c", 0.5, 0.5, 0], ["O", "1b", 0, 0, 0.5]], "relaxed_in": "r²SCAN", "starting_structure": "a calculated one from the Alexandria database"}, "ground_state": {"method": "r²SCAN", "program": "dft", "energy_above_hull_meV_per_atom": 78, "magnetic_order": "none"}, "notes_on_the_results": {"notes": ["The free electrons' plasma energy is 3.11 eV (3.4 across c and 2.5 along c). The plasmon is given for light polarised across c, where the crystal conducts best. With the transitions between bands, the lowest plasmon lies at 0.71 eV, where that polarisation's ε₁ rises through zero and ε₂, with the free electrons' part, is 3.8. With such a loss a zero counts only if its width is under a fifth of its energy, and this one's width is 0.09 eV, which depends on the assumed damping. By axis, the lowest plasmons are: 0.71 eV across c and none under 8 eV (a zero at 0.52 eV is too damped) along c.", "Up to 8 eV, the mean ε₂ of the transitions between bands has local peaks of 29 at 1.6 eV and 3.9 at 6.9 eV. For light polarised across c, the ε₂ of the transitions between bands is already over 1 at 0.3 eV, the lowest energy that is looked at, so no onset is given. But it falls under 1 higher up. Counting only energies below 5 eV, it stays there longest from 0.56 eV, and that stretch ends at 0.83 eV. It stays under 1 from the plasmon up to 0.83 eV, which is a clear window of 0.12 eV.", "At 633 nm, by axis, ε is −0.64 + 21i across c and 1.5 + 22i along c.", "Between 0.5 and 5 eV, a small sphere of it in water absorbs with its most prominent peak at 0.67 eV, where its cross-section for each volume is 11 μm² per μm³ and ε is −3.2 + 4.4i for the polarisation that absorbs most. By 5 eV that cross-section has risen further, to 64. The sphere's plasmon needs ε₁ near −3.5 and a small ε₂.", "From 0.57 eV to 0.65 eV the crystal is hyperbolic: ε₁ is negative for one polarisation and positive for another, and in both larger in size than ε₂. The loss matters least at 0.59 eV, where ε is −11 + 6.3i across c and 6.5 + 3.7i along c. Its lower end is set by the positive ε₁, and just beyond it ε is 4.1 + 4.3i along c. Its upper end is set by the negative ε₁, and just beyond it ε is −4.1 + 4.6i across c."]}, "run_times": {"this_property": ["r²SCAN single point with independent-particle optics (5 atoms, 588 k-points, 294-point k-mesh for the optics, 73 bands, k·p interpolation between the k-points): 54 s on 4 vCPUs (Intel Xeon)."]}}